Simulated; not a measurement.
{"formula": "Zn3Al13", "space_group": "Amm2", "property": "Bader charges", "method": {"name": "r²SCAN, with Bader's analysis of the density", "program": "our DFT code", "known_error": "In our tests on over 100 crystals, our DFT code's and VASP's mean charges of an element differed by 0.01 e in the median, and by about 0.3 e at most, in perchlorates, where our DFT code's match a calculation with all the electrons."}, "notes": ["Sites are numbered by element in the order of the structure's list, and are given only where an element's atoms differ by 0.05 e or more.", "A Bader charge is not an oxidation state: in a salt it's usually smaller, and in an alloy it also counts how the atoms share the space.", "Our own script averages the atoms' charges, and gives any maximum of the density on a bond between two like atoms of a non-metal or metalloid to those atoms.", "Electrons between the atoms, as in an electride, count as an atom's unless the density has a maximum there."], "values": {"mean_charges_e": {"Zn": -0.54, "Al": 0.12}, "charges_of_unlike_sites_e": {"Al1": 0.1, "Al2": 0.13, "Al3": 0.08, "Al4": 0.03, "Al5": 0.19, "Al6": 0.14, "Al7": 0.15}, "mean_basin_volumes_Å3": {"Zn": 17.1, "Al": 15.4}}, "structure": {"cell": {"a": 8.02, "b": 7.903, "c": 7.944}, "sites": [["Zn", "2a", 0, 0, 0], ["Zn", "4c", 0.2498, 0, 0.2519], ["Al", "2a", 0, 0, 0.5012], ["Al", "2b", 0.5, 0, 0.002], ["Al", "2b", 0.5, 0, 0.5018], ["Al", "4c", 0.2498, 0, 0.7514], ["Al", "4d", 0, 0.2479, 0.2511], ["Al", "4e", 0.5, 0.2489, 0.2517], ["Al", "8f", 0.2493, 0.2489, 0.0016]], "relaxed_in": "r²SCAN", "starting_structure": "a calculated one from the Alexandria database"}, "ground_state": {"method": "r²SCAN", "program": "our DFT code", "energy_above_hull_meV_per_atom": 27, "magnetic_order": "none"}, "run_times": {"this_property": ["Our DFT code, r²SCAN single point with Bader charges (16 atoms, 392 k-points): 15 s on 16 vCPUs (AMD EPYC)."]}}